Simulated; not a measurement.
{"formula": "AgAsSeO6", "space_group": "P312", "property": "relaxed structure and formation energy", "method": {"name": "r²SCAN", "program": "dft", "known_error": "On oxides and halides in our tests, it missed measured formation enthalpies by 0.07 eV per atom and volumes by 1% on average. Its competing phases and elements may have used any of our builds. Put on one zero, their energies agreed within 0.13 meV per atom in nine of ten, but about one magnetic run in fifty ended in another state."}, "notes": ["A learned potential took the relaxation's first steps, and DFT finished it. No distortion of lower symmetry was looked for, except any that an order of spins or orbitals brings, so the crystal may be unstable against one.", "The hull is built from a list of measured and predicted phases of these elements, in the same method. Most of those were relaxed by a learned potential and then loosely by DFT, which in a few left the potential's cell as it was.", "In our tests the cohesive energies of 22 transition metals missed by 0.4 eV per atom on average, and a compound carries its elements' errors in proportion.", "Our list of phases has no other structure of this formula, so none was compared.", "r²SCAN puts Cu's and Ag's filled d levels too high, so such a compound's gap is typically 0.8 to 1.5 eV too narrow, and can close."], "values": {"formation_energy_eV_per_atom": -0.765, "energy_above_hull_meV_per_atom": 42, "cohesive_energy_eV_per_atom": 3.58, "band_gap_eV": 0.76, "gap_is_direct": false, "least_direct_gap_eV": 1.41, "density_g_per_cm3": 5.5, "volume_Å3_per_atom": 12.0, "magnetic_order": "none", "dimensions_of_bonding": 3, "is_polar": false, "nearest_neighbours_Å": {"Se–O": 1.81, "As–O": 1.84, "Ag–O": 2.46}, "neighbours": {"Ag": "6 O at 2.46 Å [AgO₆ octahedron, angles 80 to 101°]", "As": "6 O at 1.84 Å [AsO₆ octahedron, angles 80 to 97°]", "Se": "6 O at 1.81 Å [SeO₆ octahedron, angles 82 to 97°]", "O": "1 Se at 1.81 Å, 1 As at 1.84 Å (Se–O–As 99°) and 1 Ag at 2.46 Å"}, "lowest_mixture_of_other_formulas": [{"formula": "AgAs2O6", "space_group": "C2/c", "share_of_atoms": 0.5, "formation_energy_eV_per_atom": -1.049, "structure_is_from": "our own calculations"}, {"formula": "SeO2", "space_group": "P4_2/mbc", "share_of_atoms": 0.25, "formation_energy_eV_per_atom": -0.705, "structure_is_from": "the Materials Project"}, {"formula": "Ag2SeO4", "space_group": "Fddd", "share_of_atoms": 0.194, "formation_energy_eV_per_atom": -0.54, "structure_is_from": "the Materials Project"}, {"formula": "O2", "space_group": "C2/m", "share_of_atoms": 0.056, "formation_energy_eV_per_atom": -0.028, "structure_is_from": "the Materials Project"}], "energy_above_that_mixture_meV_per_atom": 42}, "structure": {"cell": {"a": 4.823, "c": 5.36}, "sites": [["Ag", "1a", 0, 0, 0], ["As", "1d", "1/3", "2/3", 0.5], ["Se", "1f", "2/3", "1/3", 0.5], ["O", "6l", 0.38, 0.0044, 0.3081]], "relaxed_in": "r²SCAN", "before_relaxation": {"source": "a calculated one from the Alexandria database", "space_group": "P312", "cell": {"a": 4.913, "c": 5.407}, "sites": [["Ag", "1a", 0, 0, 0], ["As", "1d", "1/3", "2/3", 0.5], ["Se", "1f", "2/3", "1/3", 0.5], ["O", "6l", 0.3803, 0.0042, 0.3056]]}}, "notes_on_the_results": {"notes": ["Through its 6 O, Ag shares corners with 6 As and 6 Se. Through its 6 O, As shares edges with 3 Se, and corners with 6 Ag. Through its 6 O, Se shares edges with 3 As, and corners with 6 Ag.", "The formation energy is relative to fcc Ag, black As (not its usual form), trigonal Se and O₂ molecules.", "No moments survive from a start with parallel spins.", "The band gap is indirect, from A to Γ. The least direct gap lies at Γ."]}, "run_times": {"relaxation_and_ground_state": ["The learned potential PET-MAD, first guess at the structure, which DFT may not use (9 atoms): 12 s on 4 vCPUs (Intel Xeon).", "r²SCAN single point, 3 runs (9 atoms): from 11 s (96 k-points, spin-polarised) to 13 s (448 k-points) on 4 vCPUs (AMD EPYC), summing to 36 s.", "r²SCAN relaxation (9 atoms, 6×6×6 k-mesh, 5 steps): 15 s on 4 vCPUs (AMD EPYC).", "r²SCAN single point with band energies, 3 runs (9 atoms, 294 k-points): from 9 s (bands at 6 k-points) to 25 s (bands at 151 k-points) on 4 vCPUs (AMD EPYC), summing to 50 s.", "Together these used 7.5 vCPU-minutes."]}}